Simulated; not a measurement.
{"formula": "AgC3N2H6S", "space_group": "P-1", "property": "Seebeck coefficient against doping and temperature", "of": {"carriers": "holes"}, "method": {"name": "Boltzmann equation at a constant relaxation time, on HSE06's bands with spin–orbit coupling, as our own script fitted them to its levels and r²SCAN's", "program": "The DFT code and BoltzTraP2 26.3.1", "known_error": "In our only tests with gaps over 1 eV in r²SCAN, on three oxides and TiCoSb, whose gaps reach 2.2 eV, it fell short of all 14 measured coefficients, typically by a third."}, "notes": ["BoltzTraP2 interpolated the bands from 252 k-points that symmetry leaves distinct, and misses further points near the edges by about 1 meV.", "Each mass is that of one parabolic band with as many holes and the same conductivity or Seebeck coefficient.", "The values without an axis are for grains of all orientations side by side. In so low a symmetry the axes are the conductivity's principal ones, which are found anew at each doping and temperature.", "While one sign of carrier conducts, the coefficient depends on how the relaxation time changes with energy, and not on its length. The second set of values has scattering in proportion to the density of states, which in doped crystals missed measurements by more, nearly always falling short, and sometimes had the wrong sign.", "Doping only moves the Fermi level in the static crystal's bands, which is crude at 10²¹ per cm³. Phonon drag and polarons are left out, and whether the crystal can be so doped or so heated isn't calculated.", "The remaining notes are on the crystal's structure and ground state.", "r²SCAN+rVV10 puts Cu's and Ag's filled d levels too high, so such a compound's gap is typically 0.6 to 1.1 eV too narrow, and can close."], "caution": "Some of these results are doubtful; see the notes after them.", "values": {"net_doping_per_cm3": [1e+18, 1e+19, 1e+20, 1e+21], "seebeck_coefficient_microvolt_per_K": {"300 K": [708, 510, 313, 129], "600 K": [778, 580, 382, 186], "900 K": [808, 610, 411, 212]}, "seebeck_coefficient_with_scattering_by_density_of_states_microvolt_per_K": {"300 K": [665, 467, 275, 122], "600 K": [764, 566, 369, 181], "900 K": [800, 601, 403, 206]}, "seebeck_coefficient_by_axis_microvolt_per_K": {"best conducting": {"300 K": [727, 529, 332, 141], "600 K": [789, 591, 392, 193], "900 K": [814, 616, 417, 216]}, "second": {"300 K": [657, 458, 261, 74], "600 K": [724, 525, 327, 148], "900 K": [797, 599, 405, 223]}, "third": {"300 K": [716, 518, 320, 129], "600 K": [788, 590, 392, 185], "900 K": [784, 585, 382, 171]}}, "conductivity_over_relaxation_time_1e18_per_ohm_m_s": {"300 K": [0.0064, 0.064, 0.64, 5.9], "600 K": [0.0059, 0.059, 0.59, 5.7], "900 K": [0.0055, 0.055, 0.55, 5.4]}, "conductivity_over_relaxation_time_by_axis_1e18_per_ohm_m_s": {"best conducting": {"300 K": [0.012, 0.12, 1.2, 13], "600 K": [0.013, 0.13, 1.3, 13], "900 K": [0.012, 0.12, 1.2, 12]}, "second": {"300 K": [0.0049, 0.049, 0.47, 3.0], "600 K": [0.0029, 0.029, 0.28, 2.2], "900 K": [0.0022, 0.022, 0.22, 2.2]}, "third": {"300 K": [0.0022, 0.022, 0.22, 2.1], "600 K": [0.0021, 0.021, 0.21, 2.1], "900 K": [0.002, 0.02, 0.2, 1.8]}}, "fermi_level_below_the_valence_band_top_eV": {"300 K": [-0.15, -0.09, -0.03, 0.05], "600 K": [-0.35, -0.23, -0.11, 0.03], "900 K": [-0.57, -0.39, -0.21, -0.01]}, "conductivity_mass_in_electron_masses": {"300 K": [4.4, 4.4, 4.4, 4.8], "600 K": [4.8, 4.8, 4.8, 4.9], "900 K": [5.1, 5.1, 5.1, 5.2]}, "seebeck_mass_in_electron_masses": {"300 K": [5.3, 5.3, 5.2, 4.9], "600 K": [4.5, 4.5, 4.5, 4.3], "900 K": [3.8, 3.8, 3.8, 3.6]}, "highest_power_factor_over_relaxation_time_1e10_W_per_m_K2_s": {"300 K": 10, "600 K": 20, "900 K": 24}, "doping_at_that_power_factor_per_cm3": {"300 K": 6e+20, "600 K": 1e+21, "900 K": 1e+21}, "seebeck_coefficient_at_that_power_factor_microvolt_per_K": {"300 K": 163, "600 K": 186, "900 K": 212}, "gap_of_these_bands_eV": 4.39}, "structure": {"cell": {"a": 5.909, "b": 6.994, "c": 7.371, "alpha": 73.72, "beta": 70.31, "gamma": 81.85}, "sites": [["Ag", "2i", 0.0287, 0.1491, 0.1051], ["C", "2i", 0.3915, 0.7541, 0.1337], ["C", "2i", 0.4621, 0.0629, 0.4116], ["C", "2i", 0.4997, 0.7169, 0.6337], ["N", "2i", 0.2424, 0.6766, 0.6912], ["N", "2i", 0.3988, 0.2592, 0.9345], ["H", "2i", 0.1904, 0.7002, 0.5679], ["H", "2i", 0.2215, 0.5295, 0.7613], ["H", "2i", 0.2708, 0.0466, 0.4383], ["H", "2i", 0.3956, 0.3421, 0.4953], ["H", "2i", 0.4381, 0.9907, 0.7216], ["H", "2i", 0.4358, 0.3632, 0.242], ["S", "2i", 0.0977, 0.7668, 0.2354]], "relaxed_in": "r²SCAN+rVV10", "starting_structure": "a measured one from the Crystallography Open Database"}, "ground_state": {"method": "r²SCAN+rVV10", "program": "dft", "energy_above_hull_meV_per_atom": 168, "magnetic_order": "none"}, "notes_on_the_results": {"notes": ["The bands are r²SCAN's, corrected by a fit to HSE06's own levels at 40 k-points. Near the edges the fit misses a point that is left out of it by about 2 meV, on average.", "The bands have a gap of 4.39 eV, against a gap of 3.45 eV in r²SCAN with spin–orbit coupling.", "Within 0.3 eV of their top, the valence bands have maxima at the zone-boundary point k = (0.5, 0, 0) (one valley) and at the zone-boundary point k = (0.5, 0, 0) (one valley, 0.10 eV lower). Here k is in the reciprocal axes of the conventional cell. Valleys with a barrier of under 15 meV between them count as one.", "The highest power factor is sought among the dopings of 10¹⁷ to 10²¹ per cm³ that give the coefficient the carriers' own sign, and leave the Fermi level within 0.5 eV of the gap. At 600 and 900 K it is still rising at one of those limits.", "The remaining notes are on the crystal's structure and ground state.", "Its volume ends 6% smaller than in the measured structure from which it began. The calculation leaves out thermal and zero-point expansion."]}, "run_times": {"this_property": ["r²SCAN single point (26 atoms, 36 k-points): 14 s on 4 vCPUs (AMD EPYC).", "r²SCAN single point (26 atoms, 175 k-points): 17 s on 16 vCPUs (AMD EPYC).", "r²SCAN single point with band energies, 2 runs (26 atoms, 36 k-points): 8 s (bands at 156 k-points) and 10 s (bands at 59 k-points) on 16 vCPUs (AMD EPYC).", "r²SCAN+SOC single point with band energies, 5 runs (26 atoms, 36 k-points): from 14 s (bands at 10 k-points) to 39 s (bands at 83 k-points) on 16 vCPUs (AMD EPYC), summing to 2.4 min.", "Gaussian-process model of a hybrid's correction to the bands, 3 runs: 1 s each on 4 vCPUs (Intel Xeon), summing to 3 s.", "HSE06+SOC single point with band energies, 2 runs (26 atoms, 18 k-points, light settings): 83 s (bands at 12 k-points) and 2.0 min (bands at 18 k-points) on 16 vCPUs (AMD EPYC).", "BoltzTraP2, band interpolation and Boltzmann transport (26 atoms, 9 bands, 252 irreducible k-points): 3 s on 4 vCPUs (Intel Xeon).", "BoltzTraP2, band interpolation and search for valleys (26 atoms, 9 bands, 252 irreducible k-points): 2 s on 4 vCPUs (Intel Xeon).", "Together these used 1.7 vCPU-hours."]}}